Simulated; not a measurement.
{"formula": "Sr3CaCoO6", "space_group": "R-3c", "property": "magnetic ground state among collinear orders", "method": {"name": "r²SCAN+U (U = 2.3 eV on Co)", "program": "dft", "known_error": "On oxides and halides with a U in our tests, it told rightly whether a magnet has a net moment or is an antiferromagnet in 158 of 184, missed measured ordered moments by 0.3 μB on average, and gave an order to 10 of 11 that really have none. Its competing phases and elements may have used one too. Put on one zero, their energies agreed within 0.13 meV per atom in nine of ten, but about one magnetic run in fifty ended in another state."}, "notes": ["The moments are spins alone, and a site's is that within a sphere whose radius is about 0.4 of its atom's shortest bond.", "In our tests on oxides, the gap in r²SCAN with a U missed measured ones by 0.5 eV on average, and was about as often too wide as too narrow."], "caution": "Some of these results are doubtful; see the notes after them.", "values": {"magnetic_order": "ferromagnetic", "kind_of_order_is_decided_in_this_method": false, "net_moment_μB_per_formula_unit": 1.0, "magnetisation_T": 0.078, "site_moments_μB": {"Co": 1.13, "O": -0.03}, "list_of_orders": [{"order": "spins opposed in half of the Co–Co pairs at 5.66 Å, half at 5.85 Å and 1/3 at 6.70 Å", "energy_meV_per_magnetic_atom": -0.3}, {"order": "spins opposed in none of the Co–Co pairs at 5.66 Å, 2/3 at 5.85 Å and 2/3 at 6.70 Å", "energy_meV_per_magnetic_atom": -0.2}, {"order": "spins opposed in all of the Co–Co pairs at 5.66 Å, 1/3 at 5.85 Å and 2/3 at 6.70 Å", "energy_meV_per_magnetic_atom": -0.1}, {"order": "parallel spins", "energy_meV_per_magnetic_atom": 0}]}, "structure": {"cell": {"a": 9.596, "c": 11.311}, "sites": [["Sr", "18e", 0.3661, 0, 0.25], ["Ca", "6a", 0, 0, 0.25], ["Co", "6b", 0, 0, 0], ["O", "36f", 0.0219, 0.1734, 0.3991]], "relaxed_in": "r²SCAN+U (U = 2.3 eV on Co)", "starting_structure": "a guess, made by putting other elements into another crystal's structure, and relaxing or resizing it with learned potentials"}, "ground_state": {"method": "r²SCAN+U", "program": "dft", "energy_above_hull_meV_per_atom": 0}, "notes_on_the_results": {"notes": ["By their coarse meshes of k-points, the list's energies can be several meV off.", "The lowest orders that were compared lie within 1 meV per magnetic atom of each other, so in this method the crystal would order only below about 10 K, if at all, unless other pairs of spins couple more strongly.", "The magnetic order is undecided, since the lowest states are too close to rank with confidence. One of them has opposed spins and no net moment, and the values are for another.", "No state is clearly lower than this one, of those found from 12 collinear starts. The list's distances and energies, per Co, are from rougher runs with fewer k-points, on the structure relaxed from parallel spins. With the full k-points, and relaxed only where that promised a gain, the best other state lies 0.3 meV per Co lower. That is so slight that parallel spins are shown by convention. The gap depends on the order: in r²SCAN+U and on the same k-points, another state, with opposed spins and no net moment, has a gap that is 0.11 eV wider. The list leaves out further states, from 0.0 up.", "The electrons with a U may settle in several states, and this is the lowest that a search found in this cell. The orbitals with a U have less symmetry than the starting structure, and the atoms were free to follow. With parallel spins, the high-spin state, with moments of up to 3.2 μB, lies 88 meV per atom higher."]}}